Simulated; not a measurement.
{"formula": "C11H13NO3", "space_group": "P2_1", "property": "Bader charges", "method": {"name": "r²SCAN+rVV10, with Bader's analysis of the density", "program": "our DFT code", "known_error": "In our tests on over 100 crystals, our DFT code's and VASP's mean charges of an element differed by 0.01 e in the median, and by about 0.3 e at most, in perchlorates, where our DFT code's match a calculation with all the electrons."}, "notes": ["Sites are numbered by element in the order of the structure's list, and are given only where an element's atoms differ by 0.05 e or more.", "A Bader charge is not an oxidation state: in a salt it's usually smaller, and in an alloy it also counts how the atoms share the space.", "Our own script averages the atoms' charges, and gives any maximum of the density on a bond between two like atoms of a non-metal or metalloid to those atoms.", "The remaining notes are on the crystal's structure and ground state.", "In a crystal of molecules, the gap in r²SCAN+rVV10 was typically 35 to 45% narrower than by G₀W₀ in our tests."], "structure": {"cell": {"a": 5.472, "b": 7.65, "c": 12.255, "beta": 93.28}, "sites": [["C", "2a", 0.028, 0, 0.3262], ["C", "2a", 0.0417, 0.2029, 0.9421], ["C", "2a", 0.082, 0.217, 0.0548], ["C", "2a", 0.1746, 0.0584, 0.7157], ["C", "2a", 0.1827, 0.2482, 0.7507], ["C", "2a", 0.2113, 0.2719, 0.873], ["C", "2a", 0.2338, 0.1076, 0.3645], ["C", "2a", 0.2919, 0.2994, 0.0989], ["C", "2a", 0.3319, 0.3689, 0.458], ["C", "2a", 0.4179, 0.3583, 0.9175], ["C", "2a", 0.4587, 0.3712, 0.0302], ["H", "2a", 0.051, 0.6623, 0.8924], ["H", "2a", 0.0256, -0.0111, 0.7518], ["H", "2a", 0.1213, 0.6377, 0.0917], ["H", "2a", 0.1557, 0.5514, 0.6735], ["H", "2a", 0.1521, 0.0464, 0.6269], ["H", "2a", 0.2334, 0.4783, 0.4906], ["H", "2a", 0.3255, 0.3081, 0.1869], ["H", "2a", 0.3315, 0.3166, 0.7135], ["H", "2a", 0.3475, -0.0021, 0.7436], ["H", "2a", 0.4477, 0.3068, 0.5222], ["H", "2a", 0.3783, 0.9372, 0.9366], ["H", "2a", 0.444, 0.413, 0.3928], ["H", "2a", 0.4514, 0.9128, 0.1363], ["O", "2a", 0.1477, 0.2489, 0.4157], ["O", "2a", 0.2456, 0.7523, 0.2905], ["O", "2a", 0.4503, 0.0824, 0.3531], ["N", "2a", 0.0508, 0.8378, 0.2922]], "relaxed_in": "r²SCAN+rVV10", "starting_structure": "a measured one from the Crystallography Open Database"}, "values": {"mean_charges_e": {"C": 0.23, "H": 0.06, "O": -0.97, "N": -0.48}, "charges_of_unlike_sites_e": {"C1": 0.49, "C2": -0.05, "C3": -0.04, "C4": 0.0, "C5": 0.26, "C6": -0.04, "C7": 1.62, "C8": -0.05, "C9": 0.42, "C10": -0.04, "C11": -0.04, "H1": 0.05, "H2": 0.04, "H3": 0.08, "H4": 0.16, "H5": 0.02, "H6": 0.06, "H7": 0.03, "H8": 0.1, "H9": 0.03, "H10": 0.07, "H11": 0.06, "H12": 0.06, "H13": 0.07, "O1": -1.14, "O2": -0.54, "O3": -1.23}, "mean_basin_volumes_Å3": {"C": 9.9, "H": 6.4, "O": 16.2, "N": 9.3}}, "ground_state": {"method": "r²SCAN+rVV10", "program": "our DFT code", "energy_above_hull_meV_per_atom": 257, "magnetic_order": "none"}, "notes_on_the_results": {"notes": ["The basins leave out 2% of the cell, where the density is under 0.001 electrons per bohr³.", "The remaining notes are on the crystal's structure and ground state.", "Its volume ends 9% smaller than in the measured structure from which it began. The calculation leaves out thermal and zero-point expansion."]}, "run_times": {"this_property": ["Our DFT code, r²SCAN+rVV10 single point with Bader charges (56 atoms, 105 k-points): 43 s on 16 vCPUs (AMD EPYC)."]}}